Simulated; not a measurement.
{"formula": "Y3MnGa12", "space_group": "P4/mmm", "property": "electric field gradients and quadrupole couplings", "method": {"name": "r²SCAN", "program": "dft", "known_error": "In our tests on 74 crystals, none a known magnet or with a U, 83 quadrupole couplings lay typically 10% from the measured ones, but small ones can be far off, and in four salts with nearly degenerate d orbitals Fe's Mössbauer splittings were mostly 1.6 to 3 times too large."}, "notes": ["The gradients are those of the magnetic state, whose order, uneven filling of the orbitals or slight distortion can give a site a gradient or an asymmetry that the structure's symmetry forbids. An NQR line leaves out the hyperfine field of that order, which would split it.", "The remaining notes are on the crystal's structure and ground state.", "r²SCAN can give a metal moments that are too large, or that the real one lacks, and can choose the wrong order."], "caution": "Some of these results are doubtful; see the notes after them.", "values": {"sites": null}, "structure": {"cell": {"a": 4.191, "c": 16.671}, "sites": [["Y", "1a", 0, 0, 0], ["Y", "2g", 0, 0, 0.2606], ["Mn", "1b", 0, 0, 0.5], ["Ga", "1c", 0.5, 0.5, 0], ["Ga", "1d", 0.5, 0.5, 0.5], ["Ga", "2h", 0.5, 0.5, 0.2489], ["Ga", "4i", 0, 0.5, 0.1297], ["Ga", "4i", 0, 0.5, 0.3914]], "relaxed_in": "r²SCAN", "starting_structure": "a calculated one from the Alexandria database"}, "ground_state": {"method": "r²SCAN", "program": "dft", "energy_above_hull_meV_per_atom": 73, "magnetic_order": "ferromagnetic"}, "notes_on_the_results": {"notes": ["The gradients are for atoms at rest. Vzz is the tensor's principal value of largest size, in 10²¹ V/m², and η its asymmetry. C_Q is the size of eQVzz/h, for ⁶⁹Ga, which has spin 3/2 and Q = +171 mb (Stone, IAEA, INDC(NDS)-0833, 2021). A site's number counts its element's sites in the structure's order. None is given as a value, since a gradient at Ga didn't settle.", "At Ga1, Vzz = +7.84 along c and η = 0, so ⁶⁹Ga has C_Q = 32.4 MHz and its NQR line at 16.2 MHz.", "The gradient at Ga2 didn't settle, since its Vzz of about −0.23 changes by 0.07 on a coarser mesh of k-points.", "At Ga3, Vzz = +7.32 along c and η = 0, so ⁶⁹Ga has C_Q = 30.3 MHz and its NQR line at 15.1 MHz.", "At Ga4, Vzz = +6.37 at right angles to c and η = 0.29, so ⁶⁹Ga has C_Q = 26.4 MHz and its NQR line at 13.4 MHz.", "At Ga5, Vzz = +5.39 at right angles to c and η = 0.05, so ⁶⁹Ga has C_Q = 22.3 MHz and its NQR line at 11.2 MHz.", "By Löwdin's projections, Ga1's p orbital along the axis of Vzz holds 0.54 electrons, and the two across it 0.71 each on average; Ga3's p orbital along the axis of Vzz holds 0.55 electrons, and the two across it 0.72 each on average; Ga4's p orbital along the axis of Vzz holds 0.57 electrons, and the two across it 0.72 each on average. These counts move charge from anions to cations, so they compare only between sites with like neighbours, and to about 0.03 electron. In our tests an imbalance of under 0.2 electron followed the gradient poorly.", "Vzz at other sites: Y1 +0.57, Y2 +1.48, Mn −1.46.", "At another element's site that isn't called unsure, a coarser mesh of k-points may change the gradient by up to a quarter, or by 0.04 × 10²¹ V/m² where it is small."]}, "run_times": {"this_property": ["r²SCAN single point with electric field gradients, 2 runs (16 atoms, spin-polarised): 32 s (288 k-points) and 64 s (676 k-points) on 16 vCPUs (Intel Xeon).", "r²SCAN single point (16 atoms, 288 k-points, spin-polarised): 49 s on 16 vCPUs (Intel Xeon).", "Together these used 39 vCPU-minutes."]}}